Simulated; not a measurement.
{"formula": "VIr", "space_group": "Cmmm", "property": "relaxed structure and ground state", "method": {"name": "revPBE+D3", "program": "dft", "in_general": "The crystal is relaxed with density functional theory in a plane-wave PAW code, using revPBE+D3, with spin. That is revPBE, a GGA functional, with the D3(BJ) correction for dispersion forces. DFT starts from a learned potential's guess (PET-MAD or PET-OMat) where that lies near the starting structure, and from the starting structure too where the guess goes far. A few collinear magnetic orders are tried wherever a moment survives, and the relaxation keeps the starting symmetry unless such an order lowers it. All this is at 0 K, for perfectly ordered crystals, without zero-point energy, spin–orbit coupling or a Hubbard U."}, "structure": {"cell": {"a": 5.733, "b": 6.645, "c": 2.769}, "sites": [["V", "4g", 0.2041, 0, 0], ["Ir", "4j", 0, 0.2844, 0.5]], "relaxed_in": "revPBE+D3", "starting_structure": "a measured one from the Crystallography Open Database", "before_relaxation": {"space_group": "Cmmm", "cell": {"a": 5.791, "b": 6.756, "c": 2.796}, "sites": [["V", "4g", 0.22, 0, 0], ["Ir", "4j", 0, 0.28, 0.5]]}}, "values": {"volume_Å3_per_atom": 13.18, "density_g_per_cm3": 15.31, "formation_energy_eV_per_atom": -0.531, "band_gap_eV": 0.0, "magnetic_order": "none"}, "measured": ["Measured at an unlisted temperature: a = 5.791 Å, b = 6.756 Å and c = 2.796 Å (Giessen and Grant, Acta Crystallographica 18, 1080, 1965; COD 2310206). The relaxed volume is 3.6% smaller. In the measured cell, the relaxed fractional coordinates put every atom within 0.10 Å of its measured place."], "notes_on_the_results": {"notes": ["Relaxed VIr: space group Cmmm, 4 atoms in the primitive cell, 13.18 Å³ per atom, 15.31 g/cm³", "Neighbours: V has 3 V (1 at 2.34 and 2 at 2.77 Å) and 8 Ir at 2.62 Å. Ir has 8 V at 2.62 Å and 5 Ir (2 at 2.77, 1 at 2.86 and 2 at 2.90 Å).", "Formation energy: −0.531 eV per atom, from bcc V (space group Im-3m) and fcc Ir (space group Fm-3m).", "Magnetism: no moments. No lower state came from starting with parallel or opposed spins.", "Band gap (revPBE+D3): none, so it is a metal. The density of states at the Fermi level, averaged over about 0.1 eV, is 0.61 per eV per atom."]}, "run_times": {"this_calculation": ["revPBE+D3 single point, 10 runs: from 3 s (4 atoms, 576 k-points, light settings) to 19 s (8 atoms, 288 k-points, spin-polarised, light settings) on 4 vCPUs (AMD EPYC), summing to 77 s.", "revPBE+D3 relaxation (4 atoms, 686 k-points, 7 steps): 15 s on 4 vCPUs (AMD EPYC).", "revPBE+D3 relaxation (4 atoms, 4,056 k-points, 6 steps): 8 s on 16 vCPUs (AMD EPYC).", "revPBE+D3 single point with band energies (4 atoms, 864 k-points, bands at 659 k-points): 12 s on 4 vCPUs (AMD EPYC).", "s-dftd3, D3 dispersion energies at several volumes (4 atoms): 1 s on 4 vCPUs (AMD EPYC).", "Together these used 9.1 vCPU-minutes."]}}